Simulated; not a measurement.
{"formula": "YMnO3", "space_group": "P6_3cm", "property": "phonon spectrum", "method": {"name": "harmonic phonons by finite displacements in r²SCAN+U", "program": "The DFT code for the forces and phonopy 4.13 for the interpolation, with our own scripts for the force constants and sums", "known_error": "In our tests of r²SCAN on magnetic insulators, mostly with a U, the highest optical frequency at Γ, without any longitudinal shift, was typically 1% from the measured one and at worst 35% (17 crystals), and the entropy, which lacks the spins' part, up to 22% too low (4)."}, "notes": ["The force constants are from frozen waves at 6 distinct wavevectors, on a superlattice that is at least 12 Å across.", "Its magnetic state has less symmetry than its space group, as has any distortion that comes with it, which can split modes, and where it makes two kinds of one named point, the softer is listed.", "The LO–TO splitting is from Born charges and ε∞ found by perturbation theory with PBEsol+U, on the crystal as relaxed in PBEsol+U, with a U of 3.9 eV on Mn, so the longitudinal modes and the highest frequency are less sure than the rest.", "The sums over the modes are given whether or not the crystal survives to each temperature, and leave out anharmonicity, thermal expansion and the spins' part.", "The forces are those of its calculated ferrimagnetic order at 0 K.", "An instability between the calculated wavevectors could be missed, as could a weak one to a uniform strain.", "The Debye temperature is that of a Debye spectrum with the same mean frequency, and can lie far from the usual one, which rests on the sound waves.", "The dispersion's lines are in the reciprocal axes of the conventional cell, and run from Γ up to the wave that doubles the primitive cell. A point with * is interpolated, which is least sure for the lowest branches, and can make a real mode imaginary. At ζ = 0 the longitudinal modes have their shift for that direction. The moments make some equivalent directions unlike. Each line is only one of those, and its indices don't say which.", "The remaining notes are on the crystal's structure and ground state.", "In our tests on oxides, the gap in r²SCAN with a U missed measured ones by 0.5 eV on average, and was about as often too wide as too narrow.", "r²SCAN+U can choose the wrong magnetic order, or give one to a crystal that really has none."], "caution": "The crystal's structure or ground state is in some doubt; see the notes after the results.", "values": {"has_imaginary_modes": false, "highest_frequency_cm-1": 759, "optical_frequencies_at_gamma_cm-1": [94, 102, 102, 118, 125, 140, 141, 151, 152, 152, 154, 164, 166, 166, 203, 206, 206, 209, 209, 217, 222, 224, 237, 240, 240, 244, 244, 244, 245, 253, 253, 259, 262, 264, 294, 296, 300, 304, 305, 308, 338, 347, 347, 357, 358, 358, 359, 366, 367, 393, 394, 396, 398, 399, 401, 412, 412, 425, 426, 429, 432, 435, 436, 442, 449, 452, 463, 476, 476, 477, 479, 484, 514, 523, 531, 561, 591, 592, 593, 593, 621, 622, 633, 633, 680, 687, 755], "frequencies_at_zone_boundary_cm-1": {"A": [63, 63, 63, 63, 109, 109, 110, 110, 144, 144, 150, 150, 150, 150, 159, 159, 159, 159, 210, 210, 210, 210, 227, 227, 228, 228, 244, 244, 247, 247, 247, 247, 253, 253, 279, 279, 280, 280, 299, 299, 301, 301, 324, 324, 355, 355, 356, 356, 362, 362, 363, 363, 390, 390, 392, 392, 412, 412, 417, 417, 424, 424, 426, 426, 434, 434, 449, 449, 456, 456, 474, 474, 476, 476, 519, 519, 523, 523, 592, 592, 593, 593, 621, 621, 633, 633, 683, 683, 756, 756], "M": [97, 102, 109, 110, 115, 117, 117, 130, 136, 137, 142, 151, 151, 153, 156, 163, 173, 178, 181, 185, 186, 187, 217, 225, 228, 231, 235, 250, 251, 252, 258, 263, 267, 282, 285, 297, 304, 307, 307, 308, 321, 324, 331, 336, 341, 348, 352, 363, 364, 365, 368, 375, 378, 383, 390, 391, 398, 402, 407, 416, 422, 428, 435, 435, 442, 444, 450, 451, 451, 451, 470, 471, 480, 493, 500, 508, 528, 543, 574, 574, 603, 610, 630, 631, 631, 646, 653, 656, 681, 682], "L": [107, 107, 109, 109, 112, 112, 120, 120, 124, 124, 131, 131, 167, 167, 174, 174, 175, 175, 187, 187, 201, 201, 219, 219, 220, 220, 234, 234, 255, 255, 259, 259, 267, 267, 295, 295, 304, 304, 307, 307, 323, 323, 341, 341, 342, 342, 347, 347, 365, 365, 374, 374, 380, 380, 404, 404, 409, 409, 414, 414, 422, 422, 435, 435, 441, 441, 442, 442, 453, 453, 462, 462, 489, 489, 494, 494, 516, 516, 606, 606, 622, 622, 622, 622, 640, 640, 663, 663, 664, 664]}, "dispersion_cm-1": {"(ζ, 0, 0)": {"ζ = 0": [0, 0, 0, 94, 102, 102, 118, 125, 140, 141, 151, 152, 152, 154, 164, 167, 167, 203, 206, 209, 209, 212, 217, 222, 224, 237, 240, 240, 244, 244, 244, 252, 253, 259, 262, 264, 287, 296, 300, 304, 305, 308, 325, 338, 347, 347, 357, 358, 359, 359, 367, 393, 394, 396, 398, 398, 401, 406, 412, 425, 426, 429, 432, 435, 436, 442, 449, 452, 463, 475, 476, 477, 479, 484, 514, 523, 531, 543, 561, 591, 592, 593, 597, 621, 622, 633, 633, 680, 687, 755], "ζ = 1/4*": [54, 66, 98, 101, 101, 116, 126, 131, 133, 138, 141, 144, 145, 150, 156, 169, 183, 185, 194, 194, 200, 206, 215, 217, 227, 232, 240, 248, 250, 255, 256, 261, 263, 267, 271, 274, 286, 295, 310, 318, 318, 328, 336, 336, 344, 346, 350, 351, 356, 357, 369, 379, 383, 386, 392, 393, 395, 400, 410, 424, 426, 428, 435, 437, 440, 446, 447, 462, 463, 464, 467, 471, 476, 494, 509, 517, 524, 542, 566, 583, 597, 606, 622, 625, 626, 635, 639, 668, 672, 730], "ζ = 1/2": [97, 102, 109, 110, 115, 117, 117, 130, 136, 137, 142, 151, 151, 153, 156, 163, 173, 178, 181, 185, 186, 187, 217, 225, 228, 231, 235, 250, 251, 252, 258, 263, 267, 282, 285, 297, 304, 307, 307, 308, 321, 324, 331, 336, 341, 348, 352, 363, 364, 365, 368, 375, 378, 383, 390, 391, 398, 402, 407, 416, 422, 428, 435, 435, 442, 444, 450, 451, 451, 451, 470, 471, 480, 493, 500, 508, 528, 543, 574, 574, 603, 610, 630, 631, 631, 646, 653, 656, 681, 682]}, "(ζ, ζ, 0)": {"ζ = 0": [0, 0, 0, 94, 102, 102, 118, 125, 140, 141, 151, 152, 152, 154, 164, 166, 167, 203, 206, 209, 209, 212, 217, 222, 224, 237, 240, 240, 244, 244, 245, 252, 253, 259, 262, 264, 287, 295, 300, 304, 305, 308, 325, 338, 347, 347, 358, 358, 359, 359, 367, 393, 394, 396, 398, 399, 401, 405, 412, 425, 426, 429, 432, 435, 436, 442, 449, 452, 463, 475, 476, 477, 479, 484, 514, 523, 531, 543, 561, 592, 592, 593, 597, 621, 622, 633, 633, 680, 687, 755], "ζ = 1/3*": [92, 101, 104, 114, 114, 120, 121, 125, 129, 140, 146, 149, 150, 152, 152, 173, 174, 175, 180, 181, 190, 206, 210, 212, 237, 237, 237, 250, 251, 254, 257, 257, 273, 274, 287, 296, 303, 307, 309, 317, 318, 325, 334, 336, 338, 354, 356, 358, 363, 364, 368, 370, 381, 384, 389, 389, 392, 414, 415, 422, 426, 429, 431, 433, 440, 442, 442, 445, 449, 458, 460, 470, 486, 486, 500, 523, 525, 530, 578, 578, 584, 627, 628, 635, 646, 648, 652, 664, 664, 670], "ζ = 1/2": [100, 101, 106, 111, 115, 117, 118, 130, 136, 141, 142, 146, 153, 153, 157, 163, 173, 181, 181, 182, 186, 188, 217, 225, 228, 231, 237, 248, 250, 252, 257, 262, 268, 283, 285, 294, 303, 307, 307, 313, 320, 324, 331, 337, 340, 347, 352, 364, 365, 366, 368, 375, 378, 381, 391, 393, 395, 402, 407, 417, 422, 428, 435, 435, 442, 446, 449, 450, 451, 451, 469, 471, 480, 494, 501, 508, 530, 537, 576, 576, 602, 610, 628, 632, 638, 640, 653, 656, 681, 682]}, "(0, 0, ζ)": {"ζ = 0": [0, 0, 0, 94, 102, 102, 118, 125, 140, 141, 151, 152, 152, 154, 165, 166, 167, 203, 206, 206, 209, 209, 217, 222, 224, 239, 240, 244, 244, 244, 245, 246, 253, 253, 259, 262, 274, 294, 296, 300, 304, 305, 328, 338, 347, 347, 357, 358, 358, 359, 366, 367, 393, 394, 396, 398, 399, 401, 412, 412, 425, 426, 430, 432, 435, 436, 442, 449, 452, 463, 476, 476, 477, 479, 514, 514, 523, 531, 591, 592, 593, 593, 621, 622, 633, 633, 680, 687, 734, 755], "ζ = 1/4*": [32, 32, 58, 89, 89, 98, 120, 123, 146, 147, 150, 151, 153, 153, 160, 164, 165, 168, 207, 208, 210, 210, 223, 224, 234, 235, 238, 244, 245, 246, 246, 247, 253, 253, 266, 268, 278, 294, 295, 297, 302, 304, 325, 332, 350, 350, 358, 359, 360, 360, 363, 365, 391, 393, 395, 396, 401, 405, 417, 418, 422, 426, 426, 432, 433, 436, 445, 449, 453, 461, 475, 475, 476, 477, 516, 517, 522, 529, 591, 592, 593, 593, 621, 622, 633, 633, 681, 685, 743, 758], "ζ = 1/2": [63, 63, 63, 63, 109, 109, 110, 110, 144, 144, 150, 150, 150, 150, 159, 159, 159, 159, 210, 210, 210, 210, 227, 227, 228, 228, 244, 244, 247, 247, 247, 247, 253, 253, 279, 279, 280, 280, 299, 299, 301, 301, 324, 324, 355, 355, 356, 356, 362, 362, 363, 363, 390, 390, 392, 392, 412, 412, 417, 417, 424, 424, 426, 426, 434, 434, 449, 449, 456, 456, 474, 474, 476, 476, 519, 519, 523, 523, 592, 592, 593, 593, 621, 621, 633, 633, 683, 683, 756, 756]}}, "density_of_states": {"bin_width_cm-1": 40, "percent_of_modes": [0, 1, 6, 8, 8, 7, 9, 6, 9, 9, 9, 9, 5, 1, 2, 6, 4, 1, 0]}, "mean_frequency_cm-1": 347, "mean_frequency_by_element_cm-1": {"Y": 198, "Mn": 252, "O": 428}, "debye_temperature_of_the_mean_frequency_K": 666, "widest_gap_cm-1": 18, "branch_groups": [{"branches": 78, "range_cm-1": [0, 543], "kinetic_energy_percent": {"O": 56, "Y": 23, "Mn": 21}}, {"branches": 12, "range_cm-1": [561, 759], "kinetic_energy_percent": {"O": 88, "Mn": 11}}], "zero_point_energy_meV_per_atom": 64.5, "vibrational_free_energy_meV_per_atom": {"50 K": 64, "100 K": 63, "200 K": 55, "298 K": 40, "600 K": -44, "1000 K": -210}, "vibrational_entropy_J_per_K_mol_atoms": {"50 K": 0.8, "100 K": 3.8, "200 K": 11.5, "298 K": 18.5, "600 K": 33.7, "1000 K": 45.9}, "isochoric_heat_capacity_J_per_K_mol_atoms": {"50 K": 2.1, "100 K": 7.2, "200 K": 15.3, "298 K": 19.4, "600 K": 23.3, "1000 K": 24.3}, "isochoric_specific_heat_at_298_K_J_per_g_K": 0.507, "mean_on_site_force_constant_N_per_m": {"Y": 248, "Mn": 272, "O": 190}, "rms_displacement_along_one_axis_at_298_K_Å": {"Y": 0.063, "Mn": 0.069, "O": 0.072}, "rms_displacement_along_one_axis_at_0_K_Å": {"Y": 0.034, "Mn": 0.04, "O": 0.053}, "rms_displacement_by_axis_at_298_K_Å": {"Y": {"c": 0.069, "perpendicular to c": 0.059}, "Mn": {"c": 0.053, "perpendicular to c": 0.076}, "O": {"c": 0.067, "perpendicular to c": 0.075}}}, "measured": ["Measured: highest zone-centre phonon 685 cm⁻¹ (10 K, Raman)."], "structure": {"cell": {"a": 6.138, "c": 11.446}, "sites": [["Y", "2a", 0, 0, 0], ["Y", "4b", "1/3", "2/3", 0.044], ["Mn", "6c", 0.3338, 0, 0.2753], ["O", "2a", 0, 0, 0.2986], ["O", "4b", "1/3", "2/3", 0.2561], ["O", "6c", 0.3066, 0, 0.1122], ["O", "6c", 0.3596, 0, 0.4383]], "relaxed_in": "r²SCAN+U (U = 1.7 eV on Mn)", "starting_structure": "a measured one from the Crystallography Open Database"}, "ground_state": {"method": "r²SCAN+U", "program": "dft", "energy_above_hull_meV_per_atom": 0, "magnetic_order": "ferrimagnetic", "kind_of_order_is_decided_in_this_method": false}, "notes_on_the_results": {"notes": ["The optical frequencies at Γ are without the shift of the longitudinal modes, which takes none above the highest.", "The zone's boundary is listed only where a wave doubles the cell. The softest mode there has 53% of its kinetic energy on Y, 24% on Mn and 23% on O, and moves the atoms mostly perpendicular to c.", "The remaining notes are on the crystal's structure and ground state.", "The magnetic order is undecided, since the lowest states are too close to rank with confidence.", "The gap depends on the order: in r²SCAN+U and on the same k-points, another state, with opposed spins and no net moment, has a gap that is 0.06 eV wider."]}, "run_times": {"this_property": ["r²SCAN+U single point, 216 runs (spin-polarised): from 34 s (30 atoms, 64 k-points) to 2.0 min (60 atoms, 32 k-points) on 16 vCPUs, summing to 4.8 h.", "PBEsol+U single point, 2 runs (30 atoms, 32 k-points, spin-polarised): 31 to 34 s each on 4 vCPUs (AMD EPYC).", "PBEsol+U single point (30 atoms, 108 k-points, spin-polarised): 26 s on 16 vCPUs (AMD EPYC).", "PBEsol+U search for the lowest filling of the orbitals (30 atoms, 12 k-points, spin-polarised, light settings): 24 s on 4 vCPUs (AMD EPYC).", "PBEsol+U relaxation (30 atoms, 32 k-points, spin-polarised, 6 steps): 28 s on 16 vCPUs (AMD EPYC).", "PBEsol+U single point with band energies, 2 runs (30 atoms, 108 k-points, spin-polarised): 26 s (bands at 5 k-points) and 40 s (bands at 50 k-points) on 16 vCPUs (AMD EPYC).", "PBEsol+U DFPT permittivity and Born charges with their ground state (30 atoms, 75 k-points, further k-points of its own for the field's response, spin-polarised): 2.9 min on 16 vCPUs (AMD EPYC).", "phonopy, phonon spectrum and thermal properties from given force constants (30 atoms): 6 s on 4 vCPUs (AMD EPYC).", "phonopy, phonon density of states from given force constants (30 atoms): 3 s on 4 vCPUs (AMD EPYC).", "phonopy, phonon dispersion from given force constants (30 atoms): 2 s on 4 vCPUs (AMD EPYC).", "Together these used 78 vCPU-hours."]}}